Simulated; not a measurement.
{"formula": "SiC", "space_group": "R3m", "property": "electronic permittivity and Born charges", "method": {"name": "HSE06 perturbation theory, with the ions held, on the structure from r²SCAN", "program": "dft", "known_error": "In our tests of HSE06 on 19 crystals without moments, the electronic permittivity was typically 2% from the measured one, and at worst 35% too low."}, "notes": ["The indices and the reflectance, at normal incidence, hold well below the gap and above the vibrations, and the polarisability is by Clausius and Mossotti's relation. A single permittivity is a mean over directions, and the single index and the reflectance follow from the mean electronic permittivity. The principal indices are listed lowest first, and the birefringence is their spread.", "Tensors have x along a and y in the plane of a and b, and a Born tensor is that of the atom at its site's listed position, with a row for each direction of the field. An element's sites are numbered in the structure's order.", "The structure's stability wasn't tested in HSE06.", "The remaining notes are on the crystal's structure and ground state.", "The gap in r²SCAN is typically 20 to 30% too narrow, by our tests."], "structure": {"cell": {"a": 3.078, "c": 68.004}, "sites": [["Si", "3a", 0, 0, 0], ["Si", "3a", 0, 0, 0.0741], ["Si", "3a", 0, 0, 0.1482], ["Si", "3a", 0, 0, 0.2223], ["Si", "3a", 0, 0, 0.2963], ["Si", "3a", 0, 0, 0.4445], ["Si", "3a", 0, 0, 0.5926], ["Si", "3a", 0, 0, 0.7037], ["Si", "3a", 0, 0, 0.8519], ["C", "3a", 0, 0, 0.0278], ["C", "3a", 0, 0, 0.1019], ["C", "3a", 0, 0, 0.1759], ["C", "3a", 0, 0, 0.25], ["C", "3a", 0, 0, 0.3241], ["C", "3a", 0, 0, 0.4723], ["C", "3a", 0, 0, 0.6205], ["C", "3a", 0, 0, 0.7316], ["C", "3a", 0, 0, 0.8797]], "relaxed_in": "r²SCAN", "starting_structure": "a measured one from the Crystallography Open Database"}, "values": {"electronic_permittivity": 6.46, "refractive_index": 2.54, "principal_refractive_indices": [2.527, 2.527, 2.571], "birefringence": 0.044, "reflectance_below_the_gap": 0.19, "electronic_polarisability_Å3_per_formula_unit": 3.18, "electronic_permittivity_tensor": [[6.39, 0, 0], [0, 6.39, 0], [0, 0, 6.61]], "born_charges_e": [{"site": "Si1", "mean": 2.76, "tensor": [[2.73, 0, 0], [0, 2.73, 0], [0, 0, 2.81]]}, {"site": "Si2", "mean": 2.78, "tensor": [[2.71, 0, 0], [0, 2.71, 0], [0, 0, 2.91]]}, {"site": "Si3", "mean": 2.78, "tensor": [[2.71, 0, 0], [0, 2.71, 0], [0, 0, 2.92]]}, {"site": "Si4", "mean": 2.78, "tensor": [[2.71, 0, 0], [0, 2.71, 0], [0, 0, 2.92]]}, {"site": "Si5", "mean": 2.78, "tensor": [[2.71, 0, 0], [0, 2.71, 0], [0, 0, 2.91]]}, {"site": "Si6", "mean": 2.69, "tensor": [[2.71, 0, 0], [0, 2.71, 0], [0, 0, 2.65]]}, {"site": "Si7", "mean": 2.69, "tensor": [[2.71, 0, 0], [0, 2.71, 0], [0, 0, 2.65]]}, {"site": "Si8", "mean": 2.69, "tensor": [[2.7, 0, 0], [0, 2.7, 0], [0, 0, 2.65]]}, {"site": "Si9", "mean": 2.69, "tensor": [[2.71, 0, 0], [0, 2.71, 0], [0, 0, 2.65]]}, {"site": "C1", "mean": -2.75, "tensor": [[-2.7, 0, 0], [0, -2.7, 0], [0, 0, -2.84]]}, {"site": "C2", "mean": -2.73, "tensor": [[-2.69, 0, 0], [0, -2.69, 0], [0, 0, -2.82]]}, {"site": "C3", "mean": -2.74, "tensor": [[-2.69, 0, 0], [0, -2.69, 0], [0, 0, -2.82]]}, {"site": "C4", "mean": -2.73, "tensor": [[-2.69, 0, 0], [0, -2.69, 0], [0, 0, -2.82]]}, {"site": "C5", "mean": -2.74, "tensor": [[-2.72, 0, 0], [0, -2.72, 0], [0, 0, -2.79]]}, {"site": "C6", "mean": -2.74, "tensor": [[-2.73, 0, 0], [0, -2.73, 0], [0, 0, -2.75]]}, {"site": "C7", "mean": -2.73, "tensor": [[-2.73, 0, 0], [0, -2.73, 0], [0, 0, -2.75]]}, {"site": "C8", "mean": -2.74, "tensor": [[-2.73, 0, 0], [0, -2.73, 0], [0, 0, -2.75]]}, {"site": "C9", "mean": -2.74, "tensor": [[-2.73, 0, 0], [0, -2.73, 0], [0, 0, -2.75]]}]}, "measured": ["Measured on SiC (zincblende, F-43m): electronic permittivity 6.48.", "Measured on SiC (3C, F-43m): electronic permittivity 6.52.", "Measured on SiC (phase not stated): electronic permittivity 6.7 (approximate).", "Measured on SiC (α, P63mc): refractive index 2.63.", "Measured on SiC (phase not stated): refractive index 2.55.", "Measured on SiC (wurtzite, P63mc): refractive index 2.654.", "Measured on SiC (α (4H or 6H)): size of the birefringence 0.043 (single crystal, at 589 nm).", "Measured on SiC (moissanite, P63mc): size of the birefringence 0.043 (synthetic)."], "ground_state": {"method": "r²SCAN", "program": "dft", "energy_above_hull_meV_per_atom": 0, "magnetic_order": "none"}, "run_times": {"this_property": ["HSE06 single point (18 atoms, 25 k-points): 10 s on 16 vCPUs (AMD EPYC).", "HSE06 DFPT permittivity and Born charges with their ground state (18 atoms, 25 k-points, further k-points of its own for the field's response): 1.7 min on 16 vCPUs (AMD EPYC).", "Together these used 30 vCPU-minutes."]}}